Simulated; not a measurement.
{"formula": "U3Bi4", "space_group": "I-43d", "property": "electric field gradients and quadrupole couplings", "method": {"name": "r²SCAN+rVV10", "program": "dft", "known_error": "In our tests on 74 crystals, none a known magnet or with a U, 83 quadrupole couplings lay typically 10% from the measured ones, but small ones can be far off, and in four salts with nearly degenerate d orbitals Fe's Mössbauer splittings were mostly 1.6 to 3 times too large."}, "notes": ["The gradients are for atoms at rest. Vzz is the tensor's principal value of largest size. A coupling is the size of eQVzz/h, for the isotope's tabulated quadrupole moment Q (Stone, IAEA, INDC(NDS)-0833, 2021, and for Bi arXiv:2503.19488). The gradients are calculated with harder PAW data than usual, which can change the gradients at elements other than Bi by about a tenth.", "Spin–orbit coupling is left out, which can move the gradients at and beside U and Bi. In our tests it moved some heavy elements' by next to nothing, and Bi's in Bi₂Se₃ by over half.", "The remaining notes are on the crystal's structure and ground state.", "A partly filled 5f shell has several states in r²SCAN, and a calculation can end in one that is up to 0.1 eV per atom above the lowest, with another gap and another ranking of the magnetic orders. In our tests, r²SCAN's volumes for metals with moments on uranium ran from 4% too small to 7% too large.", "DFT can miss strong correlation in the 5f bands of uranium, so the real states at the Fermi level may be quite different.", "r²SCAN+rVV10 can give a metal moments that are too large, or that the real one lacks, and can choose the wrong order."], "caution": "The crystal's structure or ground state is in some doubt; see the notes after the results.", "values": {"sites": {"U": {"Vzz_1e21_V_per_m2": null}, "Bi": {"Vzz_1e21_V_per_m2": 16.1, "asymmetry": 0.51, "isotope": "209Bi", "quadrupole_coupling_size_MHz": 165, "highest_NQR_line_MHz": 26.8}}}, "structure": {"cell": {"a": 9.468}, "sites": [["U", "12a", 0.375, 0, 0.25], ["Bi", "16c", 0.0783, 0.0783, 0.0783]], "relaxed_in": "r²SCAN+rVV10", "starting_structure": "a calculated one from the Materials Project"}, "ground_state": {"method": "r²SCAN+rVV10", "program": "dft", "energy_above_hull_meV_per_atom": 18, "magnetic_order": "antiferromagnetic", "kind_of_order_is_decided_in_this_method": false}, "notes_on_the_results": {"notes": ["In 10²¹ V/m², Vzz comes out as −3.71 (asymmetry 0.54) at U. That isn't given as a value, since the f shell may be partly filled, and this calculation can't be relied on for which of its orbitals are filled.", "By Löwdin's projections, Bi's p orbital along the axis of Vzz holds 1.10 electrons, and the two across it 1.16 each on average. These counts move charge from anions to cations, so they compare only between sites with like neighbours, and to about 0.03 electron. In our tests an imbalance of under 0.2 electron followed the gradient poorly.", "The gradients are those of the magnetic state, whose order, uneven filling of the orbitals or slight distortion can give a site a gradient or an asymmetry that the structure's symmetry forbids. Where it makes a site's atoms differ, the largest is given. Vzz runs from −9.6 to +16.1 at Bi and from −3.71 to −1.90 at U. An NQR line leaves out the hyperfine field of that order, which would split it.", "The remaining notes are on the crystal's structure and ground state.", "The ground state's moments on uranium are the spins alone, without the orbital moments that spin–orbit coupling brings. The real moments on uranium, and their order, may be quite different, and in many such metals they vanish.", "The magnetic order is undecided, since the lowest states are too close to rank with confidence.", "In its magnetic order, a distortion strains the crystal by up to 0.8% and shifts atoms by up to 0.03 Å, which is averaged out in the structure that is given."]}, "run_times": {"this_property": ["r²SCAN+rVV10 single point with electric field gradients, with its SCF unconverged (14 atoms, 8×8×8 k-mesh, spin-polarised, 800 eV cutoff): 71 min on 32 vCPUs (Intel Xeon).", "r²SCAN+rVV10 single point with electric field gradients, 2 runs (14 atoms, spin-polarised, 800 eV cutoff): 42 min (6×6×6 k-mesh) and 2.6 h (8×8×8 k-mesh) on 32 vCPUs (Intel Xeon).", "r²SCAN+rVV10 single point, with its SCF unconverged (14 atoms, 6×6×6 k-mesh, spin-polarised): 13 min on 16 vCPUs (AMD EPYC).", "r²SCAN+rVV10 single point (14 atoms, 6×6×6 k-mesh, spin-polarised): 11 min on 32 vCPUs (AMD EPYC).", "Together these used 153 vCPU-hours."]}}